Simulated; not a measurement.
{"formula": "W4Pt5Cu", "space_group": "P4/mmm", "property": "Bader charges", "method": {"name": "r²SCAN, with Bader's analysis of the density", "program": "our DFT code", "known_error": "In our tests on over 100 crystals, our DFT code's and VASP's mean charges of an element differed by 0.01 e in the median, and by about 0.3 e at most, in perchlorates, where our DFT code's match a calculation with all the electrons."}, "notes": ["Sites are numbered by element in the order of the structure's list, and are given only where an element's atoms differ by 0.05 e or more.", "A Bader charge is not an oxidation state: in a salt it's usually smaller, and in an alloy it also counts how the atoms share the space.", "Our own script averages the atoms' charges, and gives any maximum of the density on a bond between two like atoms of a non-metal or metalloid to those atoms.", "Electrons between the atoms, as in an electride, count as an atom's unless the density has a maximum there.", "The values leave out spin–orbit coupling."], "values": {"mean_charges_e": {"W": 0.88, "Pt": -0.76, "Cu": 0.29}, "charges_of_unlike_sites_e": {"W1": 0.84, "W2": 0.92, "Pt1": -0.84, "Pt2": -0.84, "Pt3": -0.65}, "mean_basin_volumes_Å3": {"W": 13.5, "Pt": 16.9, "Cu": 10.7}}, "structure": {"cell": {"a": 2.733, "c": 19.962}, "sites": [["W", "2g", 0, 0, 0.1031], ["W", "2g", 0, 0, 0.3101], ["Pt", "1c", 0.5, 0.5, 0], ["Pt", "2h", 0.5, 0.5, 0.2062], ["Pt", "2h", 0.5, 0.5, 0.4068], ["Cu", "1b", 0, 0, 0.5]], "relaxed_in": "r²SCAN", "starting_structure": "a calculated one from the Alexandria database"}, "ground_state": {"method": "r²SCAN", "program": "our DFT code", "energy_above_hull_meV_per_atom": 59, "magnetic_order": "none"}, "run_times": {"this_property": ["Our DFT code, r²SCAN single point with Bader charges (10 atoms, 676 k-points): 35 s on 4 vCPUs (AMD EPYC)."]}}